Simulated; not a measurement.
{"formula": "GeSi", "space_group": "F-43m", "property": "point defect", "of": {"defect": "interstitial C"}, "method": {"name": "DD-RSH-CAM supercell at one k-point, with the atoms relaxed from where r²SCAN left them after a search in PBEsol, and corrected for its size", "program": "VASP 6.6.1, with our DFT code for the band gap and the permittivities, and pydefect 0.10.1 for the correction", "known_error": "This sort of defect wasn't checked systematically, but donors' levels deeper than 0.1 eV were 0.4 eV from measured ones on average, and anion vacancies' 0.2 eV; those tests had no relaxation in the hybrid. This method failed a later check on impurities of many sorts, though it would have passed without the cases in Ge. It missed 6 of 24 measured levels, and we allowed at most a fifth. With each missed one put at a band edge, it was off by 19% of the gap on average, and a guess of mid-gap by 28%. That leaves out 82 more, which it hadn't settled or hadn't been run for. Of the 17 in hosts other than Ge it missed 3, and was off by 14%, against that guess's 25%."}, "notes": ["Each charge's spin was chosen at a k-point that splits degenerate levels, and in PBEsol unless another came close there, so a higher one may be the true one. Only its likeliest places were calculated, so a lower one may have been missed. Only the nearest neighbours are listed, so longer bonds may be left out."], "caution": "Some of these results are doubtful; see the notes after them.", "structure": {"cell": {"a": 5.545}, "sites": [["Ge", "4a", 0, 0, 0], ["Si", "4c", 0.25, 0.25, 0.25]], "relaxed_in": "r²SCAN", "starting_structure": "a calculated one from the Materials Project"}, "values": {}, "ground_state": {"method": "r²SCAN", "program": "our DFT code", "energy_above_hull_meV_per_atom": 13, "magnetic_order": "none"}, "notes_on_the_results": {"notes": ["Charges from +4 to −2 were calculated, in a supercell of 54 atoms whose images lie 11.8 Å apart. There, at one mean-value k-point, away from Γ, VASP relaxed 33 defect structures with PBEsol, and then, with r²SCAN, the best at each charge that the defect held. A relaxation stops, often at its first step in the second functional, once it is predicted to gain under 4 meV more in the first or 8 meV in the second, and that gain is counted. One that runs out of steps may have up to 50 meV left. The size correction (after Kumagai and Oba) uses a static permittivity of 13.0.", "The defect's levels aren't settled, since at a charge of +4 the whole cell rearranged. Started from the same rearrangement, the perfect supercell gains nothing that matters in PBEsol, so the rearrangement is the defect's own, and reaches too far for this cell. The study goes on without counting those runs of the defect, so none of the numbers below is settled.", "VASP then relaxed the perfect cell and six of the defect's structures in DD-RSH-CAM, on the same lattice. The perfect cell's atoms hardly moved. The valence-band top is the perfect cell's highest level, moved by r²SCAN's step from its k-point to the true top, and the gap of 1.0 eV is DD-RSH-CAM's by our DFT code. DD-RSH-CAM's share of exact exchange falls from 100% at short range to 8% at long range, which is the inverse of the crystal's electronic permittivity, and is half way between at 0.4 Å.", "As the Fermi level rises through the gap, the defect's charge goes from +1 to 0. (+1/0) lies 0.40 eV above the valence-band top and 0.60 eV below the conduction-band bottom.", "Counting from the valence-band top, the study from r²SCAN's energies, in HSE06's gap of 1.1 eV, has (+1/0) at 0.33 eV; (0/−1) at 0.96 eV. That puts (+1/0) 0.77 eV and (0/−1) 0.13 eV below HSE06's conduction-band bottom.", "At a charge of +1, with one unpaired electron and 59% of the atoms' spin on one C, it has 2 Si at 1.82 Å and 1 Ge at 1.89 Å, and one Ge atom has moved 0.7 Å away from it. At a charge of 0, it has 2 Si at 1.77 Å and 1 Ge at 1.85 Å.", "In DD-RSH-CAM some of the charge is in a band at a charge of +4, so that state is left out.", "The defect's own relaxation in DD-RSH-CAM gained 0.02 eV at +2, 0.01 eV at +1, 0.01 eV at 0, 0.03 eV at −1 and 0.01 eV at −2.", "At a charge of +1 the defect can capture an electron from the conduction-band bottom, which frees 0.60 eV. Its luminescence isn't settled, since its levels aren't, so these numbers are only for information. The atoms then move, by 1.4 amu^½ Å in mass-weighted distance, and give 0.14 eV to phonons, so the emission peaks at 0.46 eV. By the forces that set off that motion, the phonons' mean energy is 48 meV, and so the Huang–Rhys factor is 3.0. That makes the band 0.20 eV wide at half its height in the cold, and 0.23 eV at 300 K. The two states' parabolas cross 0.36 eV up, which is the classical barrier to capture without light. Any error in DD-RSH-CAM's gap passes into these energies.", "At a charge of +4 at least one starting structure didn't settle, or rearranged the whole cell, and is left out.", "Another form of this crystal is 5 meV per atom lower, so this one may be unstable to a distortion that this supercell can't hold.", "No functional gave this defect settled charges or levels, so there are none to compare.", "Across a series of dopants between the atoms in this crystal, r²SCAN and HSE06 agree on the trend of the levels that both give as values. Among 7 dopants, 25 pairs of those levels have the same charges and lie at least 5% of the gap apart in some functional, and both put 25 of these pairs in the same order. That leaves out any level that one of them doesn't settle, on which they may agree less. On whether a dopant can turn positive, negative, both or neither anywhere in the gap, they agree for 14 of the 14 whose stable charges both give. DD-RSH-CAM has too few of those levels to be compared.", "The remaining notes are on the crystal's structure and ground state.", "At its size, the gap in r²SCAN is typically 20 to 40% too narrow, by our tests, and can be under half the real one."]}, "run_times": {"this_property": ["Our DFT code, r²SCAN DFPT permittivity and Born charges with their ground state (2 atoms, 7×7×7 k-mesh, 10×10×10 k-mesh for the density and further k-points of its own for the field's response): 20 s on 4 vCPUs (Intel Xeon Platinum 8488C).", "Our DFT code, RPA@r²SCAN dielectric matrix at one q-point with its ground state (2 atoms, 2×2×2 k-mesh, 383 empty bands, 150 eV screening cutoff): 2 s on 4 vCPUs (AMD EPYC).", "Our DFT code, DD-RSH-CAM single point (2 atoms, 7×7×7 k-mesh): 4 s on 16 vCPUs (AMD EPYC).", "Our DFT code, DD-RSH-CAM's screened stand-in single point with band energies (2 atoms, 7×7×7 k-mesh, bands at 3 k-points): 7 s on 16 vCPUs (AMD EPYC).", "Our DFT code, r²SCAN single point (2 atoms, 6×6×6 k-mesh): 2 s on 4 vCPUs (AMD EPYC 9R05).", "Our DFT code, HSE06 single point with band energies (2 atoms, 7×7×7 k-mesh, bands at 3 k-points): 6 s on 16 vCPUs (AMD EPYC).", "Our DFT code, r²SCAN single point with band energies (2 atoms, 432 k-points, bands at 4 k-points): 3 s on 4 vCPUs (Intel Xeon 6975P-C).", "Our DFT code, r²SCAN DFPT Γ-point phonons, permittivity and Born charges with their ground state (2 atoms, 7×7×7 k-mesh, 10×10×10 k-mesh for the density and further k-points of its own for the field's response): 12 s on 4 vCPUs (Intel Xeon 6975P-C).", "pydefect, finite-size charge corrections, 37 runs: 1 to 2 s each on 4 vCPUs (AMD EPYC), summing to 72 s.", "Its runs, timed or not, include those on the perfect crystal, and the semilocal search for the defect's structures."]}}